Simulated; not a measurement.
{"formula": "ZrSnS4", "space_group": "C2/m", "property": "dielectric response", "method": {"name": "r²SCAN perturbation theory for the field, and r²SCAN+rVV10 finite displacements for the vibrations, at 0 K", "program": "dft"}, "notes": ["In our tests on crystals that have gaps under 1.5 eV and no Pb or Bi, the electronic permittivity was up to 40% off.", "The indices and the reflectance, at normal incidence, hold well below the gap and above the vibrations, and the polarisability is by Clausius and Mossotti's relation. A single permittivity is a mean over directions, and the single index and the reflectance follow from the mean electronic permittivity. The principal indices are listed lowest first, and the birefringence is their spread.", "Tensors have x along a and y in the plane of a and b, and a Born tensor is that of the atom at its site's listed position, with a row for each direction of the field. An element's sites are numbered in the structure's order.", "The listed frequencies are harmonic, at Γ and transverse, with each degenerate set given once. Stability away from Γ wasn't calculated.", "The values leave out spin–orbit coupling."], "caution": "Some of these results are doubtful; see the notes after them.", "values": {"static_permittivity": 30.7, "electronic_permittivity": 7.96, "ionic_permittivity": 22.7, "refractive_index": 2.82, "principal_refractive_indices": [2.248, 3.067, 3.071], "birefringence": 0.823, "reflectance_below_the_gap": 0.227, "electronic_polarisability_Å3_per_formula_unit": 23.2, "static_permittivity_tensor": [[12.7, 0, -13.4], [0, 47.8, 0], [-13.4, 0, 31.5]], "electronic_permittivity_tensor": [[6.2, 0, -1.93], [0, 9.41, 0], [-1.93, 0, 8.28]], "born_charges_e": [{"site": "Zr", "mean": 5.34, "tensor": [[2.92, 0, -1.9], [0, 7.54, 0], [-1.79, 0, 5.58]]}, {"site": "Sn", "mean": 4.04, "tensor": [[2.32, 0, -1.9], [0, 4.77, 0], [-1.35, 0, 5.02]]}, {"site": "S1", "mean": -2.12, "tensor": [[-1.13, 0, 0.98], [0, -2.44, 0], [0.64, 0, -2.79]]}, {"site": "S2", "mean": -2.57, "tensor": [[-1.49, 0, 0.91], [0, -3.71, 0], [0.94, 0, -2.51]]}], "infrared_active_frequencies_cm-1": [43, 61, 127, 153, 168, 234, 260, 313, 336], "permittivity_that_each_adds": [0.16, 5.26, 0.56, 8.85, 7.23, 0.31, 0.12, 0.04, 0.16], "other_optical_frequencies_cm-1": [206, 207, 248, 261, 300, 329], "highest_polar_longitudinal_frequency_cm-1": 352}, "structure": {"cell": {"a": 13.367, "b": 3.657, "c": 6.417, "beta": 117.48}, "sites": [["Zr", "2a", 0, 0, 0], ["Sn", "2d", 0, 0.5, 0.5], ["S", "4i", 0.123, 0, 0.4576], ["S", "4i", 0.3773, 0, 0.0445]], "relaxed_in": "r²SCAN+rVV10", "starting_structure": "a calculated one from the Alexandria database"}, "ground_state": {"method": "r²SCAN+rVV10", "program": "dft", "energy_above_hull_meV_per_atom": 67, "magnetic_order": "none"}, "notes_on_the_results": {"notes": ["Light that passes straight through the layers has indices of 3.067 and 3.067, which differ by 0.000. The least direct gap is only 0.87 eV in r²SCAN+rVV10, whose gaps are usually too narrow, so the electronic permittivity and the figures that grow with it may be too large. In our tests r²SCAN's ε∞ was 7% above measurement in GaAs, but 29% in Cu₂O, whose band edge has d states.", "For a field straight across the layers the static permittivity is 5.75. Of the 22.7 that the ions add to the mean permittivity, 8.85 comes from the vibration at 153 cm⁻¹ (kinetic energy 63% S, 27% Sn and 10% Zr), 7.23 from that at 168 cm⁻¹ (72% S, 15% Zr and 14% Sn) and 5.26 from that at 61 cm⁻¹ (58% Zr, 30% Sn and 13% S). The lowest vibration that adds 0.1 or more is at 43 cm⁻¹ (47% Zr, 42% Sn and 12% S), and adds 0.16. The polar vibrations' mean frequency, weighted by what each adds and taken over inverse squares, is 102 cm⁻¹.", "The lowest optical vibration's kinetic energy is 47% Zr, 42% Sn and 12% S, and the highest one's 63% S, 22% Zr and 15% Sn.", "The structure's symmetry forbids piezoelectricity.", "The remaining notes are on the crystal's structure and ground state.", "In r²SCAN+rVV10, a gap as narrow as this crystal's is often half the real one, or less."], "on_the_method": {"known_error": "In our tests against measurements, in r²SCAN, electronic permittivities over 5, in transition metals' compounds, were typically 16% too high (12 crystals), and static ones from 20 to 40 were 16% off (20, mostly measured at room temperature)."}}, "run_times": {"this_property": ["r²SCAN+rVV10 finite-difference Γ-point phonons with their ground state (6 atoms, 200 k-points): 56 s on 16 vCPUs (Intel Xeon).", "r²SCAN DFPT permittivity and Born charges with their ground state (6 atoms, 200 k-points, further k-points of its own for the field's response): 46 s on 16 vCPUs (Intel Xeon).", "Together these used 27 vCPU-minutes."]}}